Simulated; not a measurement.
{"formula": "Ba3CaPu2O9", "space_group": "P-3m1", "property": "band gap", "method": {"name": "HSE06, without phonons or spin–orbit coupling", "program": "dft", "known_error": "We have no test on such magnets, and in our tests on four magnetic dioxides of actinides HSE06 missed the measured gap by 0.3 eV on average."}, "notes": ["Spin–orbit coupling, which is left out, splits a partly filled f shell, and may change this gap markedly.", "The remaining notes are on the crystal's structure and ground state.", "A partly filled 5f shell has several states in r²SCAN, and a calculation can end in one that is up to 0.1 eV per atom above the lowest, with another gap and another ranking of the magnetic orders.", "r²SCAN puts the filled 5f levels of plutonium too high and the empty ones too low, so the real gap may be much wider than r²SCAN's, as it was by 1.5 to 2 eV in our tests of three dioxides.", "r²SCAN can choose the wrong magnetic order, or give one to a crystal that really has none."], "caution": "The crystal's structure or ground state is in some doubt; see the notes after the results.", "values": {"band_gap_eV": 3.02, "gap_type": "indirect, but nearly direct", "valence_top_at": "M", "conduction_bottom_at": "K", "least_direct_gap_eV": 3.04, "least_direct_gap_at": "M", "band_gap_with_spin_orbit_eV": null}, "structure": {"cell": {"a": 6.146, "c": 7.536}, "sites": [["Ba", "1a", 0, 0, 0], ["Ba", "2d", "1/3", "2/3", 0.3464], ["Ca", "1b", 0, 0, 0.5], ["Pu", "2d", "1/3", "2/3", 0.8323], ["O", "3e", 0.5, 0, 0], ["O", "6i", 0.1742, 0.8258, 0.675]], "relaxed_in": "r²SCAN", "starting_structure": "a calculated one from the Alexandria database"}, "ground_state": {"method": "r²SCAN", "program": "dft", "energy_above_hull_meV_per_atom": 17, "band_gap_eV": 1.07, "band_gap_with_spin_orbit_eV": 1.05, "magnetic_order": "antiferromagnetic"}, "notes_on_the_results": {"notes": ["HSE06 with spin–orbit coupling isn't set up here for magnets. The change that the coupling makes in r²SCAN would leave a gap of 3.00 eV, but what it does to this partly filled shell there needn't hold in HSE06.", "The remaining notes are on the crystal's structure and ground state.", "The ground state's moments on plutonium are the spins alone, without the orbital moments that spin–orbit coupling brings. The real moments on plutonium, and their order, may be quite different, or they may vanish."]}, "run_times": {"this_property": ["HSE06 single point with band energies, 2 runs (15 atoms, 36 k-points, bands at 3 k-points, spin-polarised): 4.0 to 42 min each on 16 vCPUs (Intel Xeon).", "PBEsol+U single point, 2 runs (15 atoms, 18 k-points, spin-polarised): 17 to 24 s each on 4 vCPUs (Intel Xeon).", "PBEsol+U search for the lowest filling of the orbitals (15 atoms, 18 k-points, spin-polarised, light settings): 2.9 min on 4 vCPUs (Intel Xeon).", "Together these used 12 vCPU-hours."]}}